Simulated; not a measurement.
{"formula": "Ac4Ir2Se", "space_group": "R-3m", "property": "orbital make-up of the electronic states", "method": {"name": "r²SCAN+rVV10, with Löwdin's projections of the states", "program": "our DFT code", "known_error": "In our tests on 61 crystals, our DFT code and VASP agreed within 0.05 eV on a centre and 1 point on a share nine times in ten, but another choice of orbitals often changes a share by 10 to 60% of itself, and typically moves a centre by 0.1 eV, or by 0.3 for an early metal's d and 0.7 for a metal's p."}, "notes": ["Our DFT code projects the states on free atoms' orbitals, made orthogonal by Löwdin's method, and our own script averages over energy, so counts and shares are approximate.", "A shell's centre is the mean energy of the middle 80% of its filled states, over all its element's atoms, and its marks are the means around their 10% and 90% points. Its count includes its share of the bonds, so a formally empty shell has one too.", "Energies are from the Fermi level, and states are counted down to −12 eV, or −17 for Ac 6d and Se 4p. A shell may have gaps between its marks, so its centre is a mean and needn't be a level. Weight in a distant band can pull a mark far out, and the centre too.", "Densities of states are of both spins, and are converged to about 5%, except beside narrow peaks and in dips. Those at the Fermi level are averaged over about 0.1 eV, so beside a steep edge they take in its tail.", "The rest of the states lies in shells that aren't named, such as most elements' outer s, or in no orbital, as between the atoms. Most metals' empty p shells aren't projected on, so their neighbours' counts and shares take in part of that weight.", "The d shell of Ac is wide enough to take in part of the neighbours' states, so its weight in the filled states and at the Fermi level can be too high.", "The f shell of Ac is empty in the free atom, so its count is mixed in from other states, and its weight in the filled states and at the Fermi level depends much on the projection.", "These states are calculated without spin–orbit coupling, which would split Ir 5d and Se 4p."], "caution": "The crystal's structure or ground state is in some doubt; see the notes after the results.", "structure": {"cell": {"a": 4.355, "c": 42.705}, "sites": [["Ac", "6c", 0, 0, 0.1242], ["Ac", "6c", 0, 0, 0.2845], ["Ir", "6c", 0, 0, 0.4225], ["Se", "3a", 0, 0, 0]], "relaxed_in": "r²SCAN+rVV10", "starting_structure": "a calculated one from the Alexandria database"}, "values": {"filled_shells": {"Ac 6d": {"electrons_per_atom": 2.0, "centre_eV": -2.52, "lower_mark_eV": null, "upper_mark_eV": -0.5}, "Ac 5f": {"electrons_per_atom": 0.3, "centre_eV": -2.29, "lower_mark_eV": -3.5, "upper_mark_eV": -0.6}, "Ir 5d": {"electrons_per_atom": 8.0, "centre_eV": -2.4, "lower_mark_eV": -3.1, "upper_mark_eV": -2.0}, "Se 4p": {"electrons_per_atom": 4.5, "centre_eV": -3.53, "lower_mark_eV": -4.4, "upper_mark_eV": -2.2}}, "states_at_the_fermi_level_per_eV_per_atom": 0.18, "mean_states_per_eV_per_atom_in_ranges_from_the_fermi_level": {"−1.5 to 0 eV": 0.38, "−0.3 to 0 eV": 0.35, "0 to 0.3 eV": 0.19, "0 to 1.5 eV": 0.84}, "shares_at_the_fermi_level_percent": {"Ac 6d": 66, "Ac 5f": 9, "Ir 5d": 4, "Se 4p": 1, "the rest": 20}, "states_at_the_fermi_level_per_eV_per_atom_of_its_element": {"Ac 6d": 0.21, "Ac 5f": 0.03, "Ir 5d": 0.026, "Se 4p": 0.016}}, "ground_state": {"method": "r²SCAN+rVV10", "program": "our DFT code", "energy_above_hull_meV_per_atom": 0, "magnetic_order": "none"}, "notes_on_the_results": {"notes": ["Part of Ac 6d lies far down, among the s bands, which pull its lower mark down to −6.8 eV, so that isn't given as a value.", "Within 1.5 eV of the Fermi level the density of states, per eV and atom and averaged over about 0.1 eV, is highest (1.50) at the upper end of that range. Within 1.5 eV of the Fermi level it is lowest (0.039) at the lower end of that range.", "The remaining notes are on the crystal's structure and ground state.", "The ground state's bands, in r²SCAN+rVV10, touch or overlap only slightly, and that functional can close a real gap."]}, "run_times": {"this_property": ["Our DFT code, r²SCAN+rVV10 single point with density of states (7 atoms, 10×10×10 k-mesh, 18×18×18 k-mesh for the density of states): 2.2 min on 16 vCPUs (Intel Xeon)."]}}